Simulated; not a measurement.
{"formula": "SrSnSi3O9", "space_group": "P-6c2", "property": "Seebeck coefficient against doping and temperature", "of": {"carriers": "electrons"}, "method": {"name": "Boltzmann equation at a constant relaxation time, on HSE06's bands with spin–orbit coupling, as our own script fitted them to its levels and r²SCAN's", "program": "The DFT code and BoltzTraP2 26.3.1", "known_error": "In our only tests with gaps over 1 eV in r²SCAN, on three oxides and TiCoSb, whose gaps reach 2.2 eV, it fell short of all 14 measured coefficients, typically by a third. Our checks add no k-points between the lines that a note describes, so a value can occasionally be off by several times what they show, above all where many bands cross near an edge, as in a supercell."}, "notes": ["Each mass is that of one parabolic band with as many electrons and the same conductivity or Seebeck coefficient.", "The values without an axis are for grains of all orientations side by side.", "While one sign of carrier conducts, the coefficient depends on how the relaxation time changes with energy, and not on its length. The second set of values has scattering in proportion to the density of states, which in doped crystals missed measurements by more, nearly always falling short, and sometimes had the wrong sign.", "The highest power factor is sought among the dopings of 10¹⁷ to 10²¹ per cm³ that give the coefficient the carriers' own sign, and leave the Fermi level within 0.5 eV of the gap.", "Doping only moves the Fermi level in the static crystal's bands, which is crude at 10²¹ per cm³. Phonon drag and polarons are left out, and whether the crystal can be so doped or so heated isn't calculated.", "The remaining notes are on the crystal's structure and ground state.", "The gap in r²SCAN is typically 20 to 30% too narrow, by our tests."], "caution": "Some of these results are doubtful; see the notes after them.", "values": {"net_doping_per_cm3": [1e+18, 1e+19, 1e+20, 1e+21], "seebeck_coefficient_microvolt_per_K": {"300 K": [-404, -213, -68, null], "600 K": [-494, -298, -124, null], "900 K": [-548, -351, -167, null]}, "seebeck_coefficient_with_scattering_by_density_of_states_microvolt_per_K": {"300 K": [-358, -172, -44, null], "600 K": [-446, -252, -87, null], "900 K": [-497, -301, -122, null]}, "seebeck_coefficient_by_axis_microvolt_per_K": {"a": {"300 K": [-403, -213, -68, null], "600 K": [-493, -298, -123, null], "900 K": [-546, -349, -165, null]}, "c": {"300 K": [-404, -214, -69, null], "600 K": [-496, -300, -126, null], "900 K": [-550, -354, -170, null]}}, "conductivity_over_relaxation_time_1e18_per_ohm_m_s": {"300 K": [0.056, 0.55, 5.3, null], "600 K": [0.054, 0.54, 5.2, null], "900 K": [0.052, 0.52, 5.1, null]}, "conductivity_over_relaxation_time_by_axis_1e18_per_ohm_m_s": {"a": {"300 K": [0.053, 0.53, 5.1, null], "600 K": [0.051, 0.51, 4.9, null], "900 K": [0.05, 0.49, 4.8, null]}, "c": {"300 K": [0.06, 0.6, 5.8, null], "600 K": [0.059, 0.59, 5.7, null], "900 K": [0.058, 0.58, 5.7, null]}}, "fermi_level_above_the_conduction_band_bottom_eV": {"300 K": [-0.06, 0.01, 0.15, null], "600 K": [-0.17, -0.04, 0.13, null], "900 K": [-0.3, -0.12, 0.11, null]}, "conductivity_mass_in_electron_masses": {"300 K": [0.51, 0.51, 0.53, null], "600 K": [0.52, 0.52, 0.54, null], "900 K": [0.54, 0.54, 0.56, null]}, "seebeck_mass_in_electron_masses": {"300 K": [0.5, 0.5, 0.5, null], "600 K": [0.5, 0.5, 0.51, null], "900 K": [0.51, 0.51, 0.51, null]}, "highest_power_factor_over_relaxation_time_1e10_W_per_m_K2_s": {"300 K": 2.9, "600 K": 8.1, "900 K": 15}, "doping_at_that_power_factor_per_cm3": {"300 K": 3e+19, "600 K": 9e+19, "900 K": 2e+20}, "seebeck_coefficient_at_that_power_factor_microvolt_per_K": {"300 K": -130, "600 K": -134, "900 K": -136}, "gap_of_these_bands_eV": 5.73}, "structure": {"cell": {"a": 6.614, "c": 9.902}, "sites": [["Sr", "2a", 0, 0, 0], ["Sn", "2c", "1/3", "2/3", 0], ["Si", "6k", 0.4379, 0.0497, 0.25], ["O", "6k", 0.4157, 0.2852, 0.25], ["O", "12l", 0.0873, 0.3969, 0.1135]], "relaxed_in": "r²SCAN", "starting_structure": "a guess, made by putting other elements into another crystal's structure, and relaxing or resizing it with learned potentials"}, "ground_state": {"method": "r²SCAN", "program": "dft", "energy_above_hull_meV_per_atom": 0, "magnetic_order": "none"}, "notes_on_the_results": {"notes": ["The bands are r²SCAN's, corrected by a fit to HSE06's own levels at 36 k-points. Near the edges the fit misses a point that is left out of it by about 2 meV, on average.", "The bands have a gap of 5.73 eV, against a gap of 4.57 eV in r²SCAN with spin–orbit coupling.", "Within 0.3 eV of their bottom, the conduction bands have minima at Γ (one valley).", "The sums count the calculated bands' states within 1.2 eV of the band edges, with BoltzTraP2's limit on the Fermi function's argument (fd._FD_XMAX) set to 60. For the second set, our script finds the mean squared velocity at each energy in bins of 0.005 meV, on up to eight randomly shifted k-meshes.", "BoltzTraP2 interpolated the bands from 180 k-points that symmetry leaves distinct, and misses further points near the edges by about 1 meV. The crystal's lattice planes lie up to 9.9 Å apart, so each k-point near a band edge was put on a line of 16 across the zone, at right angles to those planes. As a check, the sums were repeated with lines of half as many, and with a Fourier series that is smoother from one line to the next, each time with other random shifts. That changes the given tables of Seebeck coefficients and conductivities by 3% or less, with a coefficient's size taken as at least 86 μV/K and at most 500.", "A null Seebeck coefficient at one doping is where the Fermi level would lie over 0.5 eV beyond the gap, which wasn't calculated."]}, "run_times": {"this_property": ["r²SCAN+SOC single point with band energies, 6 runs (28 atoms, 48 k-points): from 18 s (bands at 4 k-points) to 93 s (bands at 47 k-points) on 16 vCPUs (AMD EPYC), summing to 4.2 min.", "Gaussian-process model of a hybrid's correction to the bands, 3 runs: 1 s each on 4 vCPUs (AMD EPYC), summing to 3 s.", "HSE06+SOC single point with band energies, 5 runs (28 atoms, 18 k-points, bands at 6 k-points, light settings): 3.1 to 8.8 min each on 32 vCPUs, summing to 22 min.", "r²SCAN+SOC single point with band energies, 2 runs (28 atoms, 48 k-points): 79 s (bands at 54 k-points) and 2.5 min (bands at 55 k-points) on 16 vCPUs (Intel Xeon).", "BoltzTraP2, band interpolation and Boltzmann transport, 3 runs (28 atoms, 30 bands): from 39 s to 45 s (both of those: 180 irreducible k-points) on 4 vCPUs (AMD EPYC), summing to 2.1 min.", "BoltzTraP2, band interpolation and search for valleys (28 atoms, 30 bands, 77 irreducible k-points): 3 s on 4 vCPUs (AMD EPYC).", "Together these used 14 vCPU-hours."]}}